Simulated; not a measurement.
{"formula": "K2Na4Fe2O5", "space_group": "P4_2/mnm", "property": "band gap", "method": {"name": "HSE06, without phonons or spin–orbit coupling", "program": "dft", "known_error": "In our tests on 44 magnetic insulators of 3d metals, HSE06 missed the measured gap, mostly an edge of absorption, by 0.7 eV on average, and was usually too wide."}, "notes": ["Excitations within a partly filled d shell can absorb light far below this gap.", "The remaining notes are on the crystal's structure and ground state.", "r²SCAN+U can choose the wrong magnetic order, or give one to a crystal that really has none."], "caution": "The crystal's structure or ground state is in some doubt; see the notes after the results.", "values": {"band_gap_eV": 2.98, "gap_type": "indirect", "valence_top_at": "A", "conduction_bottom_at": "Γ", "least_direct_gap_eV": 3.14, "least_direct_gap_at": "Γ", "sizes_of_the_largest_moments_within_atomic_spheres_μB": {"Fe": 3.22, "O": 0.14}}, "structure": {"cell": {"a": 6.365, "c": 10.355}, "sites": [["K", "4f", 0.3101, 0.3101, 0], ["Na", "4d", 0, 0.5, 0.25], ["Na", "4e", 0, 0, 0.2228], ["Fe", "4g", 0.2088, 0.7912, 0], ["O", "2a", 0, 0, 0], ["O", "8j", 0.2118, 0.2118, 0.3358]], "relaxed_in": "r²SCAN+U (U = 2.5 eV on Fe)", "starting_structure": "a calculated one from the Materials Cloud three-dimensional crystals database, as copied in the data set Massive Atomic Diversity"}, "ground_state": {"method": "r²SCAN+U", "program": "dft", "energy_above_hull_meV_per_atom": 17, "band_gap_eV": 2.41, "magnetic_order": "antiferromagnetic"}, "notes_on_the_results": {"notes": ["The remaining notes are on the crystal's structure and ground state.", "The lowest calculated mixture of competing phases rests on the fitted energy of Fe, with which that metal's compounds are usually off by 0.1 eV for each of its atoms, and seldom by over 0.3. Alloys and other metal-rich compounds of Fe are left out in r²SCAN+U, and one of them might lower the mixture."]}, "run_times": {"this_property": ["HSE06 single point with band energies (26 atoms, 18 k-points, bands at 6 k-points, spin-polarised): 75 s on 16 vCPUs (AMD EPYC)."]}}